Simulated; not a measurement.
{"formula": "LaZnSbO", "space_group": "P4/nmm", "property": "point defect", "of": {"defect": "O vacancy"}, "method": {"name": "DD-RSH-CAM supercell at one k-point, with the atoms held where r²SCAN left them after a search in PBEsol, and corrected for its size", "program": "VASP 6.6.1, with our DFT code for the band gap and the permittivities, and pydefect 0.10.1 for the correction", "known_error": "Seven anion vacancies' levels were 0.2 eV from measured ones on average."}, "notes": ["Charges from +2 to 0 were calculated, in a supercell of 48 atoms whose images lie 9.5 Å apart. There, at one mean-value k-point, away from Γ, VASP relaxed five defect structures with PBEsol, and then, with r²SCAN, the best at each charge that the defect held. A relaxation stops, often at its first step in the second functional, once it is predicted to gain under 4 meV more in the first or 8 meV in the second, and that gain is counted. One that runs out of steps may have up to 50 meV left. The size correction (after Kumagai and Oba) uses a static permittivity of 24 to 26 by axis, from our DFT code's perturbation theory with r²SCAN. That functional gives this crystal a direct gap of only 0.20 eV, so the permittivity is a rough one, from a coarse k-mesh that avoids the points of high symmetry.", "In our tests on nine oxides of Zn, Cd or main-group metals, DD-RSH-CAM's gap was always wider than the measured one, by 0.7 eV on average. So this gap may be too wide, and levels may lie nearer one edge or both than is given.", "The remaining notes are on the crystal's structure and ground state.", "With spin–orbit coupling a gap in r²SCAN is usually too narrow, so it needn't be nearer the real one than the gap without."], "caution": "Some of these results are doubtful; see the notes after them.", "values": {"host_band_gap_eV": 0.79, "stable_charges": [1, 0], "further_charges_may_be_stable": true, "transition_levels": [{"charges": "+1/0", "above_valence_band_eV": null, "below_conduction_band_eV": null}]}, "structure": {"origin_choice": 2, "cell": {"a": 4.228, "c": 9.602}, "sites": [["La", "2c", 0.25, 0.25, 0.3796], ["Zn", "2a", 0.75, 0.25, 0], ["Sb", "2c", 0.25, 0.25, 0.8226], ["O", "2b", 0.75, 0.25, 0.5]], "relaxed_in": "r²SCAN", "starting_structure": "a calculated one from the Materials Project"}, "ground_state": {"method": "r²SCAN", "program": "our DFT code", "energy_above_hull_meV_per_atom": 0, "magnetic_order": "none"}, "notes_on_the_results": {"notes": ["Those differ slightly, which adds to the error of any difference between the runs, and can by itself fail a check.", "VASP then ran DD-RSH-CAM on three of the defect's structures and on the perfect cell, with the atoms held. Those are the states that were stable in r²SCAN or might become so, and the hybrid hasn't tested any other charge. The valence-band top is the perfect cell's highest level, moved by r²SCAN's step from its k-point to the true top, and the gap of 0.8 eV is DD-RSH-CAM's by our DFT code. Spin–orbit coupling is left out, and may narrow that gap by up to a few tenths of an eV. DD-RSH-CAM's share of exact exchange falls from 100% at short range to 10% at long range, which is the inverse of the crystal's electronic permittivity, and is half way between at 0.4 Å.", "As the Fermi level rises through the gap, the defect's charge goes from +1 to 0. (+1/0) isn't settled: at a charge of 0, a further electron may well be held like the one before it, but this method can't show by how much. It isn't known whether the defect can turn negative.", "Counting from the valence-band top, the study from r²SCAN's energies, in HSE06's gap of 0.6 eV, has (+1/0) not settled.", "At a charge of +1, with one unpaired electron and 83% of the atoms' spin on four La, its 4 nearest La (at first 2.41 Å away) move about 0.15 Å outwards.", "These further numbers aren't settled. By DD-RSH-CAM's own states, at +2, +1 and 0, (+1/0) lies 0.11 eV inside the conduction band.", "The remaining notes are on the crystal's structure and ground state.", "In r²SCAN, a gap as narrow as this crystal's is often half the real one, or less."]}, "run_times": {"this_property": ["Our DFT code, r²SCAN DFPT permittivity and Born charges with their ground state (8 atoms, 256 k-points, further k-points of its own for the field's response): 2.2 min on 4 vCPUs (Intel Xeon 6975P-C).", "Our DFT code, RPA@r²SCAN dielectric matrix at one q-point with its ground state (8 atoms, 4 k-points, 716 empty bands, 150 eV screening cutoff): 15 s on 16 vCPUs (Intel Xeon).", "Our DFT code, DD-RSH-CAM single point (8 atoms, 147 k-points): 77 s on 16 vCPUs (Intel Xeon).", "Our DFT code, DD-RSH-CAM's screened stand-in single point with band energies, 5 runs (8 atoms, 147 k-points): from 96 s (bands at 6 k-points) to 3.9 min (bands at 9 k-points) on 16 vCPUs (Intel Xeon), summing to 14 min.", "Our DFT code, r²SCAN single point (8 atoms, 64 k-points): 8 s on 4 vCPUs (Intel Xeon).", "Our DFT code, HSE06 single point (8 atoms, 147 k-points): 2.0 min on 16 vCPUs (Intel Xeon).", "Our DFT code, HSE06 single point with band energies, 5 runs (8 atoms, 147 k-points): from 2.5 min (bands at 5 k-points) to 4.9 min (bands at 9 k-points) on 16 vCPUs (Intel Xeon), summing to 19 min.", "Our DFT code, r²SCAN single point with band energies (8 atoms, 147 k-points, bands at 4 k-points): 11 s on 4 vCPUs (Intel Xeon).", "Our DFT code, r²SCAN DFPT permittivity and Born charges with their ground state (8 atoms, 75 k-points): 5.6 min on 4 vCPUs (Intel Xeon).", "Our DFT code, r²SCAN DFPT Γ-point phonons with their ground state (8 atoms, 75 k-points): 6.2 min on 16 vCPUs (Intel Xeon).", "pydefect, finite-size charge corrections, 7 runs: 2 to 3 s each on 4 vCPUs, summing to 19 s.", "Its runs, timed or not, include those on the perfect crystal, and the semilocal search for the defect's structures."]}}